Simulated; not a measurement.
{"formula": "Tl2AgPuCl6", "space_group": "P2_1/c", "property": "magnetic ground state among collinear orders", "method": {"name": "r²SCAN+U (U = 1 eV on Pu)", "program": "dft", "known_error": "Our tests don't give its error for the magnetic order of a compound of Np or Pu, and it can choose the wrong order, or give one to a crystal that really has none."}, "notes": ["The moments are spins alone, and a site's is that within a sphere whose radius is about 0.4 of its atom's shortest bond.", "The values with spin–orbit coupling rest on a further run, with no atom moved and the spins started along c. All the others leave it out. A small change in an actinide's spin doesn't show that the coupling matters little.", "The moments on plutonium are the spins alone, without the orbital moment, which opposes the spin and is usually as large or larger. The real moments on plutonium, and their order, may be quite different, or they may vanish. With five 5f electrons plutonium's real moment is about 1 μB at most, and with six it is zero, so a larger spin here doesn't mean a larger real moment.", "With spin–orbit coupling a gap in r²SCAN+U is usually too narrow, so it needn't be nearer the real one than the gap without."], "caution": "Some of these results are doubtful; see the notes after them.", "structure": {"cell": {"a": 7.239, "b": 7.711, "c": 12.667, "beta": 123.82}, "sites": [["Tl", "4e", 0.2231, 0.0745, 0.7486], ["Ag", "2a", 0, 0, 0], ["Pu", "2d", 0.5, 0, 0.5], ["Cl", "4e", 0.1467, 0.1921, 0.4539], ["Cl", "4e", 0.2663, 0.7014, 0.4547], ["Cl", "4e", 0.3423, 0.02, 0.247]], "relaxed_in": "r²SCAN+U (U = 1 eV on Pu)", "starting_structure": "a calculated one from the Alexandria database"}, "values": {"magnetic_order": "ferromagnetic", "kind_of_order_is_decided_in_this_method": false, "net_moment_μB_per_formula_unit": 5.0, "magnetisation_T": 0.2, "site_moments_μB": {"Pu": 4.72}, "with_spin_orbit": {"sizes_of_spin_moments_μB": {"Pu": 4.56}, "net_spin_moment_μB_per_formula_unit": 4.86}, "without_it_on_the_same_k_points": {"sizes_of_spin_moments_μB": {"Pu": 4.72}, "net_spin_moment_μB_per_formula_unit": 5.0}, "list_of_orders": [{"order": "parallel spins", "energy_meV_per_magnetic_atom": 0}, {"order": "spins opposed in all of the Pu–Pu pairs at 7.24 Å and none at 7.42 Å", "energy_meV_per_magnetic_atom": 0.1}, {"order": "spins opposed in none of the Pu–Pu pairs at 7.24 Å and half at 7.42 Å", "energy_meV_per_magnetic_atom": 0.1}, {"order": "spins opposed in all of the Pu–Pu pairs at 7.24 Å and all at 7.42 Å", "energy_meV_per_magnetic_atom": 0.1}]}, "ground_state": {"method": "r²SCAN+U", "program": "dft", "energy_above_hull_meV_per_atom": 30}, "notes_on_the_results": {"notes": ["By their coarse meshes of k-points, the list's energies can be several meV off.", "The magnetic order is undecided, since the lowest states are too close to rank with confidence. One of them has opposed spins and no net moment, and the values are for another. The spins lie 7.2 Å or more apart and hardly couple, so they would be paramagnetic at all but the lowest temperatures.", "This is the lowest state found from six collinear starts. The list's distances and energies, per Pu, are from rougher runs with fewer k-points, on the structure relaxed from parallel spins. With the full k-points, and relaxed only where that promised a gain, the best other state lies 0.1 meV per Pu higher. In the rougher runs, an opposed order at +0.5 meV per Pu has a gap in r²SCAN+U that is 0.05 eV wider than parallel spins'. The list leaves out further states, from +0.2 up.", "The electrons with a U may settle in several states, and this is the lowest that a search found in this cell."]}}